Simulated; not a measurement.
{"formula": "C13H10Br2FNO", "space_group": "P-1", "property": "electric field gradients and quadrupole couplings", "method": {"name": "r²SCAN+rVV10", "program": "dft", "known_error": "In our tests on 74 crystals, 83 quadrupole couplings of various elements lay typically 10% from the measured ones, and within 25% four times in five, though small ones can be far off."}, "notes": ["The gradients are for atoms at rest. Vzz is the tensor's principal value of largest size. A coupling is the size of eQVzz/h, for the isotope's tabulated quadrupole moment Q (Stone, IAEA, INDC(NDS)-0833, 2021). A site's number counts its element's sites in the structure's order.", "Our tests had no ²H, and no ¹⁴N in a molecule. Where water or a CH₃, NH₃ or NH₄ group turns, a measured coupling is an average, and can be far smaller.", "The remaining notes are on the crystal's structure and ground state.", "In a crystal of molecules, the gap in r²SCAN+rVV10 was typically 35 to 45% narrower than by G₀W₀ in our tests."], "values": {"sites": {"C1": {"Vzz_1e21_V_per_m2": 3.51, "asymmetry": 0.25}, "C2": {"Vzz_1e21_V_per_m2": -2.74, "asymmetry": 0.62}, "C3": {"Vzz_1e21_V_per_m2": 3.36, "asymmetry": 0.04}, "C4": {"Vzz_1e21_V_per_m2": 3.21, "asymmetry": 0.27}, "C5": {"Vzz_1e21_V_per_m2": 2.25, "asymmetry": 0.24}, "C6": {"Vzz_1e21_V_per_m2": 3.77, "asymmetry": 0.58}, "C7": {"Vzz_1e21_V_per_m2": 4.42, "asymmetry": 0.08}, "C8": {"Vzz_1e21_V_per_m2": -3.51, "asymmetry": 0.8}, "C9": {"Vzz_1e21_V_per_m2": 1.81, "asymmetry": 0.65}, "C10": {"Vzz_1e21_V_per_m2": 4.37, "asymmetry": 0.22}, "C11": {"Vzz_1e21_V_per_m2": -4.7, "asymmetry": 0.61}, "C12": {"Vzz_1e21_V_per_m2": 3.75, "asymmetry": 0.18}, "C13": {"Vzz_1e21_V_per_m2": 2.41, "asymmetry": 0.27}, "H1": {"Vzz_1e21_V_per_m2": 2.81, "asymmetry": 0.04, "isotope": "2H", "quadrupole_coupling_size_MHz": 0.194, "highest_NQR_line_MHz": 0.148}, "H2": {"Vzz_1e21_V_per_m2": 2.52, "asymmetry": 0.06, "isotope": "2H", "quadrupole_coupling_size_MHz": 0.174, "highest_NQR_line_MHz": 0.134}, "H3": {"Vzz_1e21_V_per_m2": 2.81, "asymmetry": 0.08, "isotope": "2H", "quadrupole_coupling_size_MHz": 0.194, "highest_NQR_line_MHz": 0.15}, "H4": {"Vzz_1e21_V_per_m2": 2.87, "asymmetry": 0.07, "isotope": "2H", "quadrupole_coupling_size_MHz": 0.198, "highest_NQR_line_MHz": 0.152}, "H5": {"Vzz_1e21_V_per_m2": 2.77, "asymmetry": 0.07, "isotope": "2H", "quadrupole_coupling_size_MHz": 0.192, "highest_NQR_line_MHz": 0.147}, "H6": {"Vzz_1e21_V_per_m2": 2.76, "asymmetry": 0.03, "isotope": "2H", "quadrupole_coupling_size_MHz": 0.191, "highest_NQR_line_MHz": 0.145}, "H7": {"Vzz_1e21_V_per_m2": 2.77, "asymmetry": 0.06, "isotope": "2H", "quadrupole_coupling_size_MHz": 0.192, "highest_NQR_line_MHz": 0.147}, "H8": {"Vzz_1e21_V_per_m2": 2.41, "asymmetry": 0.17, "isotope": "2H", "quadrupole_coupling_size_MHz": 0.166, "highest_NQR_line_MHz": 0.132}, "H9": {"Vzz_1e21_V_per_m2": 2.82, "asymmetry": 0.04, "isotope": "2H", "quadrupole_coupling_size_MHz": 0.195, "highest_NQR_line_MHz": 0.148}, "H10": {"Vzz_1e21_V_per_m2": 2.86, "asymmetry": 0.06, "isotope": "2H", "quadrupole_coupling_size_MHz": 0.198, "highest_NQR_line_MHz": 0.151}, "O": {"Vzz_1e21_V_per_m2": -17.5, "asymmetry": 0.28, "isotope": "17O", "quadrupole_coupling_size_MHz": 10.9, "highest_NQR_line_MHz": 3.21}, "N": {"Vzz_1e21_V_per_m2": 2.1, "asymmetry": 0.24, "isotope": "14N", "quadrupole_coupling_size_MHz": 1.04, "highest_NQR_line_MHz": 0.841}, "Br1": {"Vzz_1e21_V_per_m2": 83.3, "asymmetry": 0.02, "Vzz_axis": "towards a neighbouring C", "isotope": "79Br", "quadrupole_coupling_size_MHz": 622, "highest_NQR_line_MHz": 311}, "Br2": {"Vzz_1e21_V_per_m2": -5.33, "asymmetry": 0.23, "Vzz_axis": "at 86° to the line to its nearest atom, an H", "isotope": "79Br", "quadrupole_coupling_size_MHz": 39.8, "highest_NQR_line_MHz": 20.0}, "F": {"Vzz_1e21_V_per_m2": 27.1, "asymmetry": 0.22}}}, "structure": {"cell": {"a": 7.81, "b": 8.186, "c": 11.647, "alpha": 84.84, "beta": 84.41, "gamma": 62.5}, "sites": [["C", "2i", 0.0131, 0.2121, 0.1118], ["C", "2i", 0.0654, 0.8642, 0.1908], ["C", "2i", 0.1008, 0.3549, 0.3671], ["C", "2i", 0.12, 0.9955, 0.8238], ["C", "2i", 0.1067, 0.1967, 0.4245], ["C", "2i", 0.1021, 0.6753, 0.2323], ["C", "2i", 0.1464, 0.8202, 0.8623], ["C", "2i", 0.1951, 0.0685, 0.1263], ["C", "2i", 0.2111, 0.4348, 0.4016], ["C", "2i", 0.2114, 0.602, 0.3421], ["C", "2i", 0.223, 0.1215, 0.5169], ["C", "2i", 0.3247, 0.3557, 0.4965], ["C", "2i", 0.3313, 0.1983, 0.5551], ["H", "2i", -0.0032, 0.3465, 0.0804], ["H", "2i", 0.0343, 0.3322, 0.762], ["H", "2i", 0.0074, 0.4156, 0.296], ["H", "2i", 0.0214, 0.1334, 0.4003], ["H", "2i", 0.2406, 0.027, 0.8062], ["H", "2i", 0.2904, 0.7082, 0.8728], ["H", "2i", 0.3281, 0.079, 0.1065], ["H", "2i", 0.3583, 0.8001, 0.1731], ["H", "2i", 0.4096, 0.417, 0.524], ["H", "2i", 0.4184, 0.1366, 0.6288], ["O", "2i", 0.2953, 0.6803, 0.3764], ["N", "2i", 0.2156, 0.9022, 0.1658], ["Br", "2i", 0.2591, 0.501, 0.1094], ["Br", "2i", 0.3315, 0.3053, 0.8641], ["F", "2i", 0.2304, 0.9673, 0.5724]], "relaxed_in": "r²SCAN+rVV10", "starting_structure": "a measured one from the Crystallography Open Database"}, "ground_state": {"method": "r²SCAN+rVV10", "program": "dft", "energy_above_hull_meV_per_atom": 250, "magnetic_order": "none"}, "notes_on_the_results": {"notes": ["By Löwdin's projections, Br1's p orbital along the axis of Vzz holds 1.16 electrons, and the two across it 1.95 each on average; Br2's p orbital along the axis of Vzz holds 1.95 electrons, and the two across it 1.87 each on average. These counts move charge from anions to cations, so they compare only between sites with like neighbours, and to about 0.03 electron. In our tests such counts followed large changes of a gradient, but not always those of about 10%."]}, "run_times": {"this_property": ["r²SCAN+rVV10 single point with electric field gradients (56 atoms, 75 k-points): 40 s on 16 vCPUs (Intel Xeon).", "r²SCAN+rVV10 single point (56 atoms, 75 k-points): 47 s on 16 vCPUs (Intel Xeon).", "Together these used 23 vCPU-minutes."]}}